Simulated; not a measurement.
{"formula": "LaGaO3", "space_group": "R-3c", "property": "surface energy and band edges", "of": {"face": "(1 1 -2 0)", "termination": "2 O, with O at 0.88 Å beneath it as cut"}, "method": {"name": "r²SCAN on a slab, with HSE06 for the band edges that are marked so", "program": "dft", "known_error": "In our tests on ten faces, ionisation energies were on average 0.4 eV off in HSE06 and 0.8 in r²SCAN, and up to 1.1 and 1.7 too low (MgO), and seven faces' affinities 0.3 and 0.4 eV off on average, and up to 0.9 and 1.2; the surface energy is untested."}, "notes": ["The band edges are the crystal's own, and leave out the face's states in the gap.", "The cut breaks 14.1 La–O (2.43 to 2.76 Å) and 9.4 Ga–O (1.98 Å) bonds per nm², for the two new faces together.", "The slab is bare and stoichiometric. A learned potential (PET-OMat) chose its cut and starting positions, from which r²SCAN relaxed it, with its middle held. A reconstruction may have been missed.", "The remaining notes are on the crystal's structure and ground state.", "The gap in r²SCAN is typically 20 to 30% too narrow, by our tests."], "caution": "Some of these results are doubtful; see the notes after them.", "values": {"surface_energy_J_per_m2": 1.25, "ionisation_energy_eV": 6.69, "electron_affinity_eV": 2.24, "ionisation_energy_hse06_eV": 7.38, "electron_affinity_hse06_eV": 1.91, "gap_at_face_eV": 3.33, "filled_surface_states_above_valence_top_eV": 0.22, "empty_surface_states_below_conduction_bottom_eV": 0.89, "tensile_surface_stress_averaged_over_directions_N_per_m": 1.8, "outer_atoms_move_out_from_slab_middle_A": {"O": -0.22}}, "structure": {"cell": {"a": 5.531, "c": 13.351}, "sites": [["La", "6a", 0, 0, 0.25], ["Ga", "6b", 0, 0, 0], ["O", "18e", 0.4389, 0, 0.25]], "relaxed_in": "r²SCAN", "starting_structure": "a calculated one from the Materials Project", "slab": {"atoms": 60, "thickness_A": 16.6, "surface_cell": {"a": 5.48, "b": 7.78, "gamma": 90.8}}}, "ground_state": {"method": "r²SCAN", "program": "dft", "energy_above_hull_meV_per_atom": 0, "magnetic_order": "none"}, "notes_on_the_results": {"notes": ["The surface stress isn't converged with thickness: a thinner slab gives 0.9 N/m."]}, "run_times": {"this_property": ["The learned potential PET-OMat, first guess at the structure, which DFT may not use (10 atoms): 10 s on 4 vCPUs (Intel Xeon).", "The learned potential PET-OMat, screening and relaxations of candidate slabs, 3 runs (at most 128 atoms): from 54 s (1 face) to 10 min (13 faces) on 16 vCPUs (AMD EPYC), summing to 13 min.", "r²SCAN relaxation in a fixed cell, 6 runs (cell with vacuum): from 51 s (40 atoms, 9 k-points, 8 steps) to 15 min (100 atoms, 6 k-points, 7 steps) on 16 vCPUs, summing to 26 min.", "r²SCAN single point, 7 runs (cell with vacuum): from 11 s (40 atoms, 12 k-points) to 98 s (100 atoms, 12 k-points) on 16 vCPUs (AMD EPYC), summing to 4.1 min.", "r²SCAN single point, 5 runs: from 4 s (10 atoms, 108 k-points) to 19 s (40 atoms, 6 k-points, cell with vacuum) on 4 vCPUs (AMD EPYC), summing to 52 s.", "r²SCAN single point with band energies, 3 runs (12 k-points, cell with vacuum): from 85 s (60 atoms, bands at 22 k-points) to 6.4 min (100 atoms, bands at 18 k-points) on 16 vCPUs (AMD EPYC), summing to 11 min.", "r²SCAN single point with band energies, 2 runs (10 atoms, bands at 1 k-point): 2 s (50 k-points) and 2 s (4×4×4 k-mesh) on 4 vCPUs (AMD EPYC).", "HSE06 single point with band energies (10 atoms, 50 k-points, bands at 1 k-point): 12 s on 16 vCPUs (AMD EPYC).", "HSE06 single point, 3 runs (6 k-points, cell with vacuum): from 5.5 min (40 atoms) to 3.5 h (60 atoms) on 16 vCPUs, summing to 3.7 h.", "Together these used 73 vCPU-hours.", "These runs were for 3 cuts of its faces together."]}}